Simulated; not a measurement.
{"formula": "AgSnBr3", "space_group": "P2_1/m", "property": "band gap", "method": {"name": "HSE06, without phonons or spin–orbit coupling, but for the values that name the coupling", "program": "dft", "known_error": "In our tests on 80 compounds of Cu or Ag, HSE06 missed the measured gap by 0.35 eV on average, and was usually too narrow."}, "notes": ["HSE06's band edges were sought on its k-mesh, at points where the ground state's bands lie at or near their edges, and where its own levels pointed to a narrower gap. So a place that symmetry doesn't fix is usually taken from those bands, and is only rough.", "The change that spin–orbit coupling makes to the gap is from HSE06 made self-consistent with it.", "If this is a halide perovskite, its gap with the coupling is far too narrow: in our tests by 0.5 eV with germanium, and in static cubic cells by 1.1 to 2.1 with tin and 1.5 with lead.", "Coordinates of k are in the reciprocal axes of the conventional cell."], "caution": "The crystal's structure or ground state is in some doubt; see the notes after the results.", "values": {"band_gap_eV": 3.07, "gap_type": "indirect", "valence_top_at": "near k = (0.5, 0.2, 0)", "conduction_bottom_at": "near k = (0.16, 0, 0.39)", "least_direct_gap_eV": 3.42, "least_direct_gap_at": "near k = (0.16, 0, 0.39)", "band_gap_with_spin_orbit_eV": 3.02, "least_direct_gap_with_spin_orbit_eV": 3.31}, "structure": {"cell": {"a": 5.974, "b": 4.185, "c": 11.823, "beta": 101.66}, "sites": [["Ag", "2e", 0.2209, 0.25, 0.4339], ["Sn", "2e", 0.321, 0.25, 0.8101], ["Br", "2e", -0.1433, 0.25, 0.7283], ["Br", "2e", 0.7027, 0.25, 0.4003], ["Br", "2e", 0.7723, 0.25, 1.0443]], "relaxed_in": "r²SCAN+rVV10", "starting_structure": "a calculated one from the Alexandria database"}, "ground_state": {"method": "r²SCAN+rVV10", "program": "dft", "energy_above_hull_meV_per_atom": 20, "band_gap_eV": 2.55, "band_gap_with_spin_orbit_eV": 2.49, "magnetic_order": "none"}, "notes_on_the_results": {"notes": ["The remaining notes are on the crystal's structure and ground state.", "The crystal's relaxation moved far from the starting structure."]}, "run_times": {"this_property": ["HSE06 single point with band energies, 2 runs (10 atoms): 5 s (12 k-points, bands at 2 k-points) and 28 s (32 k-points, bands at 8 k-points) on 16 vCPUs.", "HSE06+SOC single point with band energies (10 atoms, 12 k-points, bands at 2 k-points): 68 s on 16 vCPUs (Intel Xeon).", "Together these used 27 vCPU-minutes."]}}